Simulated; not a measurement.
{"formula": "KPbFe2Cl8", "space_group": "P1", "property": "refractive index and optical absorption", "method": {"name": "r²SCAN+U+rVV10 by independent particles, moved to HSE06's gap, without excitons, local fields, phonons or spin–orbit coupling", "program": "dft", "known_error": "We have no test on magnets, and in our tests on 54 other crystals with direct gaps over 1.2 eV, it missed the refractive index measured below the gap by 3% on average."}, "notes": ["In a magnet one shift for all transitions is crude, and those within an ion's own shell, which colour many such crystals, are missing. If p, d or f levels of Pb form a band edge, spin–orbit coupling mixes them, which can brighten a weak or forbidden transition, though not one that parity forbids, and can shrink the spread between polarisations.", "The onsets share the error of HSE06's gap. In our tests on 44 magnetic insulators of 3d metals, HSE06 missed the measured gap, mostly an edge of absorption, by 0.7 eV on average, and was usually too wide.", "The remaining notes are on the crystal's structure and ground state.", "In our tests on five chlorides and bromides, the gap in r²SCAN with a U was up to 1.5 eV too narrow.", "r²SCAN+U+rVV10 can choose the wrong magnetic order, or give one to a crystal that really has none.", "With a U, an order of the d orbitals can distort a crystal far more than it really does."], "caution": "Some of these results are doubtful; see the notes after them.", "structure": {"cell": {"a": 5.226, "b": 6.69, "c": 10.251, "alpha": 88.97, "beta": 89.56, "gamma": 68.65}, "sites": [["K", "1a", 0, 0, 0], ["Pb", "1a", 0.0124, 0.9814, 0.5318], ["Fe", "1a", 0.2061, 0.4105, 0.2663], ["Fe", "1a", 0.6841, 0.6266, 0.755], ["Cl", "1a", 0.1149, 0.763, 0.2666], ["Cl", "1a", 0.153, 0.6783, 0.7374], ["Cl", "1a", 0.3544, 0.2822, 0.4666], ["Cl", "1a", 0.3655, 0.2741, 0.0748], ["Cl", "1a", 0.6185, 0.7576, 0.5378], ["Cl", "1a", 0.6273, 0.7315, 0.9649], ["Cl", "1a", 0.819, 0.3471, 0.2731], ["Cl", "1a", 0.8381, 0.2488, 0.7435]], "relaxed_in": "r²SCAN+U+rVV10 (U = 2.5 eV on Fe)", "starting_structure": "a calculated one from the Alexandria database"}, "values": {"refractive_index_at_long_wavelengths": 1.88, "electronic_permittivity": 3.52, "refractive_index_at_589_nm": 1.95, "refractive_index_at_589_nm_by_polarisation": {"at 45° from b": 1.9, "at 21° from c": 1.97, "at 22° from a": 1.99}, "birefringence_at_long_wavelengths": 0.065, "birefringence_at_589_nm": 0.083, "abbe_number": null, "onset_of_direct_absorption_at_1_per_μm_eV": 1.93, "onset_above_band_gap_eV": 0.08, "onset_of_direct_absorption_at_10_per_μm_eV": 3.22, "direct_absorption_at_589_nm_per_μm": 0.013, "efficiency_of_an_ideal_solar_cell_0.5_μm_thick_by_direct_absorption_percent": 7.5}, "ground_state": {"method": "r²SCAN+U+rVV10", "program": "dft", "energy_above_hull_meV_per_atom": 69, "magnetic_order": "antiferromagnetic"}, "notes_on_the_results": {"notes": ["Every transition is moved up by 0.52 eV, which makes the least direct gap 1.86 eV, as in HSE06. That is also its band gap, to within 0.02 eV.", "The transition across r²SCAN+U+rVV10's least direct gap is forbidden or nearly so: its Kane energy 2|p|²/m is under 0.01 eV. No transition at that point up to 3.0 eV higher has a mean Kane energy of 1 eV.", "Some polarisation reaches 1 per μm at 1.87 eV, but from 1.99 to 2.73 eV none does, and only at 2.97 eV do they all. The first polarisation lies at 32° from c and the last at 8° from a, 84° apart. In between, the strongest absorption falls back to 0.00 per μm, at 2.35 eV.", "Up to 9 eV, the mean ε₂, smoothed by 0.1 eV, has peaks of 1.4 at 3.7 eV and 4.4 at 6.5 eV.", "Light of 589 nm lies above the direct gap, so the index there is the real part of a complex one, which we haven't tested and which can change fast with the wavelength. The mean index rises by 0.0728 from 656 to 486 nm, for an Abbe number of 13.1, which doesn't count, since the crystal absorbs at or near those wavelengths.", "Sunlight (AM1.5G) offers 18.2 mA/cm² above the band gap of 1.85 eV, of which a film 500 nm thick on a mirror, with no reflection at its front, absorbs 5.3. With only the radiative loss of a perfect absorber with that gap, a film's efficiency would be 7.5%.", "A weaker band lies below the main absorption, and the onset at 1 per μm may be either's.", "The remaining notes are on the crystal's structure and ground state.", "The crystal's relaxation began in space group C2/m with 12 atoms in the primitive cell, and didn't keep that symmetry."]}, "run_times": {"this_property": ["HSE06 single point with band energies (24 atoms, 12 k-points, bands at 6 k-points, spin-polarised): 77 s on 32 vCPUs (AMD EPYC).", "r²SCAN+U+rVV10 single point with independent-particle optics (24 atoms, 72 k-points, 36-point k-mesh for the optics, 250 bands, k·p interpolation between the k-points, spin-polarised): 3.2 min on 16 vCPUs (AMD EPYC).", "r²SCAN+U+rVV10 single point with independent-particle optics (24 atoms, 72 k-points, 1 k-point for the optics, 57 empty bands, spin-polarised): 8.4 min on 16 vCPUs (Intel Xeon).", "Together these used 3.8 vCPU-hours."]}}